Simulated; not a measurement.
{"formula": "Hf2CrCo3", "space_group": "R-3m", "property": "Bader charges", "method": {"name": "r²SCAN, with Bader's analysis of the density", "program": "our DFT code", "known_error": "In our tests on over 100 crystals, our DFT code's and VASP's mean charges of an element differed by 0.01 e in the median, and by about 0.3 e at most, in perchlorates, where our DFT code's match a calculation with all the electrons."}, "notes": ["A Bader charge is not an oxidation state: in a salt it's usually smaller, and in an alloy it also counts how the atoms share the space.", "Our own script averages the atoms' charges, and gives any maximum of the density on a bond between two like atoms of a non-metal or metalloid to those atoms.", "Electrons between the atoms, as in an electride, count as an atom's unless the density has a maximum there.", "The values leave out spin–orbit coupling.", "The remaining notes are on the crystal's structure and ground state.", "r²SCAN puts the magnetic metals Cr, Fe and Co too low in energy beside many of their compounds, so one that has been made can seem unstable, most of all where that element is among its competing phases.", "r²SCAN can give a metal moments that are too large, or that the real one lacks, and can choose the wrong order."], "structure": {"cell": {"a": 4.935, "c": 12.093}, "sites": [["Hf", "6c", 0, 0, 0.375], ["Cr", "3a", 0, 0, 0], ["Co", "9d", 0.5, 0, 0.5]], "relaxed_in": "r²SCAN", "starting_structure": "a calculated one, made by putting other elements into a structure from the Materials Project or the Crystallography Open Database and relaxing it with the learned potential PET-OMat"}, "values": {"mean_charges_e": {"Hf": 1.32, "Cr": -0.01, "Co": -0.87}, "mean_basin_volumes_Å3": {"Hf": 14.2, "Cr": 12.9, "Co": 14.6}}, "ground_state": {"method": "r²SCAN", "program": "our DFT code", "energy_above_hull_meV_per_atom": 121, "magnetic_order": "ferromagnetic"}, "run_times": {"this_property": ["Our DFT code, r²SCAN single point with Bader charges (6 atoms, 1,024 k-points, spin-polarised): 76 s on 4 vCPUs (AMD EPYC)."]}}